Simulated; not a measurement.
{"formula": "YF3", "space_group": "P6_3/mmc", "property": "band gap under pressure", "method": {"name": "r²SCAN, from cells of slightly less and more volume with the shape and atoms relaxed, at 0 K", "program": "dft", "known_error": "In our tests of r²SCAN on nine mostly stiff crystals without moments, the gap's dE/d ln V was on average 1.0 eV from the measured one and its dE/dP 7 meV per GPa, though a soft crystal's error per GPa can be many times that."}, "notes": ["The remaining notes are on the crystal's structure and ground state.", "The gap of a halide in r²SCAN is typically 25 to 35% too narrow, by our tests."], "caution": "Some of these results are doubtful; see the notes after them.", "structure": {"cell": {"a": 3.921, "c": 6.934}, "sites": [["Y", "2c", "1/3", "2/3", 0.25], ["F", "2b", 0, 0, 0.25], ["F", "4f", "1/3", "2/3", 0.5772]], "relaxed_in": "r²SCAN", "starting_structure": "a calculated one from the Open Quantum Materials Database"}, "values": {"gap_slope_with_pressure_meV_per_GPa": 33.4, "gap_slope_with_log_volume_eV": -4.77, "least_direct_gap_slope_with_log_volume_eV": -5.53, "hydrostatic_bulk_modulus_GPa": 143}, "ground_state": {"method": "r²SCAN", "program": "dft", "energy_above_hull_meV_per_atom": 67, "band_gap_eV": 8.23, "magnetic_order": "none"}, "notes_on_the_results": {"notes": ["With 2% less and more volume (steps of 0.02 in ln V), and the shape and atoms relaxed, the pressure changes by +2.99 and −2.73 GPa, which is a bulk modulus of 143 GPa. Each 1% of volume changes a by 0.35% and c by 0.30%.", "The r²SCAN gap changes by +95 meV when squeezed and by −96 meV when stretched, so dE/d ln V is −4.77 eV and dE/dP is 33.4 meV per GPa.", "The least direct gap changes by +111 meV when squeezed and by −111 meV when stretched, so its dE/d ln V is −5.53 eV and its dE/dP is 38.7 meV per GPa.", "In this method a strain lowers the structure's energy, so it is mechanically unstable, and these results are for it with its symmetry kept.", "The remaining notes are on the crystal's structure and ground state.", "The crystal lies 67 meV per atom above another structure of this formula, a measured one (COD 4124705) in space group Pnma."]}, "run_times": {"this_property": ["r²SCAN relaxation in a fixed cell, 5 runs (8 atoms, 600 k-points): from 7 s (1 step) to 9 s (2 steps) on 4 vCPUs (AMD EPYC), summing to 42 s.", "r²SCAN single point with band energies, 3 runs (8 atoms, 144 k-points, bands at 50 k-points): 5 to 6 s each on 4 vCPUs, summing to 17 s.", "Together these used 3.9 vCPU-minutes."]}}